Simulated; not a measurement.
{"formula": "ScTi2Ni9", "space_group": "P4/mmm", "property": "relaxed structure and formation energy", "method": {"name": "r²SCAN", "program": "dft", "known_error": "On alloys and other crystals with few anions or none in our tests, it missed measured formation enthalpies by 0.05 eV per atom and volumes by 1.5% on average. Its competing phases and elements may have used any of our builds. Put on one zero, their energies agreed within 0.13 meV per atom in nine of ten, but about one magnetic run in fifty ended in another state."}, "notes": ["A learned potential took the relaxation's first steps, and DFT finished it. No distortion of lower symmetry was looked for, except any that an order of spins or orbitals brings, so the crystal may be unstable against one.", "The hull is built from a list of measured and predicted phases of these elements, in the same method. Most of those were relaxed by a learned potential and then loosely by DFT, which in a few left the potential's cell as it was.", "In our tests the cohesive energies of 22 transition metals missed by 0.4 eV per atom on average, and a compound carries its elements' errors in proportion.", "The states at the Fermi level are averaged over about 0.1 eV.", "A label such as Ni1 counts that element's sites, in the structure's order.", "The formation energy is relative to hcp Sc (ferromagnetic in r²SCAN, unlike the real metal; the moments lower that metal by about 40 meV per Sc atom), ω-Ti (lower in r²SCAN than its usual form) and ferromagnetic fcc Ni.", "Our list of phases has no other structure of this formula, so none was compared."], "structure": {"cell": {"a": 3.602, "c": 10.812}, "sites": [["Sc", "1a", 0, 0, 0], ["Ti", "2g", 0, 0, 0.3347], ["Ni", "1c", 0.5, 0.5, 0], ["Ni", "2e", 0, 0.5, 0.5], ["Ni", "2h", 0.5, 0.5, 0.3376], ["Ni", "4i", 0, 0.5, 0.1755]], "relaxed_in": "r²SCAN", "before_relaxation": {"source": "a calculated one from the Alexandria database", "space_group": "P4/mmm", "cell": {"a": 3.64, "c": 10.925}, "sites": [["Sc", "1a", 0, 0, 0], ["Ti", "2g", 0, 0, 0.3344], ["Ni", "1c", 0.5, 0.5, 0], ["Ni", "2e", 0, 0.5, 0.5], ["Ni", "2h", 0.5, 0.5, 0.3374], ["Ni", "4i", 0, 0.5, 0.1754]]}}, "values": {"formation_energy_eV_per_atom": -0.435, "energy_above_hull_meV_per_atom": 8, "cohesive_energy_eV_per_atom": 5.04, "band_gap_eV": 0.0, "states_at_fermi_level_per_eV_per_atom": 0.44, "unenhanced_sommerfeld_coefficient_mJ_per_K2_per_mol_of_atoms": 1.03, "density_g_per_cm3": 7.92, "volume_Å3_per_atom": 11.69, "magnetic_order": "none", "dimensions_of_bonding": 3, "is_polar": false, "nearest_neighbours_Å": {"Ti–Ni": 2.49, "Ni–Ni": 2.51, "Sc–Ni": 2.55}, "neighbours": {"Sc": "12 Ni (4 at 2.55 and 8 at 2.62 Å) [cuboctahedron]", "Ti": "12 Ni (4 at 2.49, 4 at 2.54 and 4 at 2.55 Å) [cuboctahedron]", "Ni1": "4 Sc at 2.55 Å and 8 Ni at 2.62 Å [cuboctahedron]", "Ni2": "8 Ni (4 at 2.52 and 4 at 2.55 Å) and 4 Ti at 2.54 Å [cuboctahedron]", "Ni3": "8 Ni (4 at 2.51 and 4 at 2.52 Å) and 4 Ti at 2.55 Å [cuboctahedron]", "Ni4": "2 Ti at 2.49 Å, 8 Ni (2 at 2.51, 4 at 2.55 and 2 at 2.62 Å) and 2 Sc at 2.62 Å [cuboctahedron]"}, "shortest_distances_of_other_pairs_Å": {"Ti–Ti": 3.57, "Sc–Sc": 3.6, "Sc–Ti": 3.62}, "lowest_mixture_of_other_formulas": [{"formula": "TiNi3", "space_group": "P6_3/mmc", "share_of_atoms": 0.667, "formation_energy_eV_per_atom": -0.465, "structure_is_from": "the Materials Project"}, {"formula": "ScNi3", "space_group": "R-3m", "share_of_atoms": 0.333, "formation_energy_eV_per_atom": -0.401, "structure_is_by_analogy": true}], "energy_above_that_mixture_meV_per_atom": 8}, "notes_on_the_results": {"notes": ["The relaxed crystal is itself among the listed phases, one from Alexandria.", "No lower state came from starting with parallel spins."]}, "run_times": {"relaxation_and_ground_state": ["The learned potential PET-OMat, first guess at the structure, which DFT may not use (12 atoms): 8 s on 4 vCPUs (AMD EPYC).", "r²SCAN single point, 5 runs (12 atoms): from 12 s (256 k-points, light settings) to 24 s (588 k-points) on 4 vCPUs (AMD EPYC), summing to 94 s.", "r²SCAN relaxation (12 atoms, 256 k-points, 5 steps): 11 s on 16 vCPUs (AMD EPYC).", "r²SCAN single point with band energies (12 atoms, 324 k-points, bands at 170 k-points): 16 s on 16 vCPUs (Intel Xeon).", "Together these used 14 vCPU-minutes."]}}